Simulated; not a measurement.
{"formula": "HfNbIr2", "space_group": "P4/mmm", "property": "plasma frequency and Fermi velocity", "method": {"name": "r²SCAN", "program": "The DFT code and BoltzTraP2 26.3.1", "known_error": "In our tests on 28 metals, its plasma frequencies missed the measured ones by 13% in the median and were mostly too high, most of all in the magnets Fe and FeSn, at 1.7 and 2.6 times the measured."}, "notes": ["BoltzTraP2 interpolated the bands from 4752 irreducible k-points. The sums over the Fermi surface are at 300 K, without spin–orbit coupling. The plasma frequency is Drude's, unscreened. All electrons are taken to have one mean free path λ, which isn't calculated. Correlations that make electrons heavier are left out."], "values": {"plasma_frequency_eV": 6.25, "rms_fermi_velocity_1e5_m_per_s": 5.63, "resistivity_times_mean_free_path_1e-16_ohm_m2": 7.94, "lowest_plasma_frequency_eV": 6.06, "highest_plasma_frequency_eV": 6.35, "resistivity_times_mean_free_path_along_best_axis_1e-16_ohm_m2": 7.43, "resistivity_times_mean_free_path_along_worst_axis_1e-16_ohm_m2": 9.2}, "structure": {"cell": {"a": 2.972, "c": 7.492}, "sites": [["Hf", "1a", 0, 0, 0], ["Nb", "1b", 0, 0, 0.5], ["Ir", "2h", 0.5, 0.5, 0.2498]], "relaxed_in": "r²SCAN", "starting_structure": "a calculated one from the Alexandria database"}, "ground_state": {"method": "r²SCAN", "program": "dft", "energy_above_hull_meV_per_atom": 94, "magnetic_order": "none"}, "notes_on_the_results": {"notes": ["The plasma frequency is 6.35 eV in the ab plane and 6.06 along c, with a root mean square of 6.25. On their own k-mesh, these sums have 0.78 states per eV and atom at the Fermi level.", "The resistivity times λ is 7.43 × 10⁻¹⁶ Ω m² in the ab plane and 9.20 along c, with a harmonic mean of 7.94."]}, "run_times": {"this_property": ["r²SCAN single point with band energies, 7 runs (4 atoms, 726 k-points): from 14 s to 23 s (both of those: bands at 320 k-points) on 4 vCPUs (Intel Xeon), summing to 2.2 min.", "r²SCAN single point with band energies, 4 runs (4 atoms, 726 k-points): from 7 s (bands at 1,768 k-points) to 15 s (bands at 1,584 k-points) on 16 vCPUs, summing to 41 s.", "BoltzTraP2, band interpolation and Boltzmann transport, 4 runs (4 atoms): from 10 s (8 bands, 115 irreducible k-points) to 38 s (6 bands, 1,768 irreducible k-points) on 4 vCPUs (AMD EPYC), summing to 83 s.", "BoltzTraP2, band interpolation and Boltzmann transport (4 atoms, 7 bands, 4,752 irreducible k-points): 2.3 min on 32 vCPUs (AMD EPYC).", "Together these used 1.7 vCPU-hours."]}}